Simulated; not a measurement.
{"formula": "MgMoO4", "space_group": "P2/c", "property": "relaxed structure and formation energy", "method": {"name": "r²SCAN", "program": "dft", "known_error": "On oxides and halides in our tests, it missed measured formation enthalpies by 0.07 eV per atom and volumes by 1% on average."}, "notes": ["A learned potential took the relaxation's first steps, and DFT finished it. No distortion of lower symmetry was looked for, except any that an order of spins or orbitals brings, so the crystal may be unstable against one.", "The hull is built from a list of measured and predicted phases of these elements, in the same method. Most of those were relaxed by a learned potential and then loosely by DFT, which in a few left the potential's cell as it was.", "In our tests the cohesive energies of 22 transition metals missed by 0.4 eV per atom on average, and a compound carries its elements' errors in proportion.", "A label such as O1 counts that element's sites, in the structure's order.", "The formation energy is relative to hcp Mg, bcc Mo and O₂ molecules.", "The gap in r²SCAN is typically 20 to 30% too narrow, by our tests."], "caution": "Some of these results are doubtful; see the notes after them.", "structure": {"cell": {"a": 4.69, "b": 5.701, "c": 4.884, "beta": 89.97}, "sites": [["Mg", "2e", 0, 0.1768, 0.25], ["Mo", "2f", 0.5, 0.6895, 0.25], ["O", "4g", 0.2438, 0.1217, 0.5975], ["O", "4g", 0.2836, 0.3932, 0.0592]], "relaxed_in": "r²SCAN", "before_relaxation": {"source": "a calculated one from the Materials Cloud three-dimensional crystals database, as copied in the data set Massive Atomic Diversity", "space_group": "P2/c", "cell": {"a": 4.697, "b": 5.69, "c": 4.884, "beta": 90.06}, "sites": [["Mg", "2e", 0, 0.1768, 0.25], ["Mo", "2f", 0.5, 0.6878, 0.25], ["O", "4g", 0.2428, 0.1214, 0.599], ["O", "4g", 0.2844, 0.3942, 0.0609]]}}, "values": {"formation_energy_eV_per_atom": -2.486, "energy_above_hull_meV_per_atom": 6, "cohesive_energy_eV_per_atom": 5.6, "band_gap_eV": 2.91, "gap_is_direct": false, "least_direct_gap_eV": 2.96, "density_g_per_cm3": 4.69, "volume_Å3_per_atom": 10.88, "magnetic_order": "none", "dimensions_of_bonding": 3, "is_polar": false, "nearest_neighbours_Å": {"Mo–O": 1.78, "Mg–O": 2.04}, "neighbours": {"Mg": "6 O (2 at 2.04, 2 at 2.07 and 2 at 2.18 Å) [MgO₆ octahedron, angles 77 to 106°]", "Mo": "6 O (2 at 1.78, 2 at 1.88 and 2 at 2.18 Å) [MoO₆ octahedron, uneven bonds, angles 73 to 105°]", "O1": "1 Mo at 1.78 Å and 2 Mg at 2.07 and 2.18 Å", "O2": "2 Mo at 1.88 and 2.18 Å and 1 Mg at 2.04 Å"}, "shortest_distances_of_other_pairs_Å": {"Mg–Mg": 3.17, "Mo–Mo": 3.26, "Mg–Mo": 3.47}, "lowest_mixture_of_other_formulas": [{"formula": "Mg3Mo2O9", "space_group": "P2_1/m", "share_of_atoms": 0.583, "formation_energy_eV_per_atom": -2.539, "structure_is_by_analogy": true}, {"formula": "MgMo2O7", "space_group": "P2_1/c", "share_of_atoms": 0.417, "formation_energy_eV_per_atom": -2.317, "structure_is_from": "the Materials Project"}], "energy_above_that_mixture_meV_per_atom": -39}, "measured": ["Measured on MgMoO4 (C2/m): band gap 4.97 eV (single crystal, optical absorption edge).", "Measured on MgMoO4 (C2/m): formation enthalpy -1400.1 kJ/mol (298 K).", "Measured on MgMoO4 (C2/m): formation enthalpy -329.9 kcal/mol (298 K).", "Measured on MgMoO4 (C2/m): optical gap 4.97 eV (the energy at which the edge's Urbach tails converge, from 100 to 500 K, by optical absorption, on a single crystal).", "Measured on MgMoO4 (C2/m): volume 13.23 Å³/atom (293 K, diffraction)."], "notes_on_the_results": {"notes": ["In a separate calculation of its elastic constants at 0 K, a strain lowered the structure's energy, so it came out mechanically unstable. These values are for it undistorted.", "The crystal lies 6 meV per atom above another structure of this formula, a measured one (COD 2300504) in space group C2/m. That structure has a formation energy of −2.492 eV per atom and 13.4 Å³ per atom, and is listed with 24 atoms in its primitive cell. On its own mesh of k-points, that structure's gap is 4.1 eV in r²SCAN.", "The relaxed crystal is itself among the listed phases, one built by analogy with a form of ZnMoO₄.", "No moments survive from a start with parallel spins.", "The band gap is indirect, from the zone-boundary point k = (0.5, 0, 0) to the zone-boundary point k = (0, 0.5, 0). The least direct gap lies at the zone-boundary point k = (0, 0.5, 0). Here k is in the reciprocal axes of the conventional cell."]}, "run_times": {"relaxation_and_ground_state": ["r²SCAN single point, 2 runs (12 atoms): 18 s (300 k-points) and 26 s (72 k-points, spin-polarised) on 4 vCPUs (Intel Xeon).", "r²SCAN relaxation (12 atoms, 72 k-points, 7 steps): 39 s on 4 vCPUs (Intel Xeon).", "r²SCAN single point with band energies (12 atoms, 72 k-points, bands at 139 k-points): 5 s on 16 vCPUs (AMD EPYC).", "r²SCAN single point with band energies, 2 runs (12 atoms, 72 k-points): 8 s (bands at 20 k-points) and 8 s (bands at 17 k-points) on 4 vCPUs (Intel Xeon).", "Together these used 7.9 vCPU-minutes."]}}